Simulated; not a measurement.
{"formula": "AcCo2O6", "space_group": "C2/m", "property": "magnetic ground state among collinear orders", "method": {"name": "r²SCAN+U (U = 2.3 eV on Co)", "program": "dft", "known_error": "On oxides and halides with a U in our tests, it told rightly whether a magnet has a net moment or is an antiferromagnet in 158 of 184, missed measured ordered moments by 0.3 μB on average, and gave an order to 10 of 11 that really have none."}, "notes": ["The moments are spins alone, and a site's is that within a sphere whose radius is about 0.4 of its atom's shortest bond.", "A label such as O2 counts that element's sites, in the structure's order.", "The values with spin–orbit coupling rest on a further run, with no atom moved and the spins started along c. All the others leave it out.", "In our tests on oxides, the gap in r²SCAN with a U missed measured ones by 0.5 eV on average, and was about as often too wide as too narrow.", "With a U, an order of the d orbitals can distort a crystal far more than it really does."], "caution": "Some of these results are doubtful; see the notes after them.", "structure": {"cell": {"a": 4.931, "b": 8.468, "c": 5.328, "beta": 90.83}, "sites": [["Co", "4g", 0, 0.3307, 0], ["Ac", "2c", 0, 0, 0.5], ["O", "4i", 0.3887, 0, 0.8051], ["O", "8j", 0.1948, 0.1959, 0.1982]], "relaxed_in": "r²SCAN+U (U = 2.3 eV on Co)", "starting_structure": "a calculated one from the Alexandria database"}, "values": {"magnetic_order": "antiferromagnetic", "kind_of_order_is_decided_in_this_method": true, "net_moment_μB_per_formula_unit": 0.0, "site_moments_μB": {"Co": [1.44, -1.44, 0.87, -0.87], "O2": [0.12, -0.12, 0.02, -0.02], "O1": [0.06, -0.06]}, "with_spin_orbit": {"sizes_of_spin_moments_μB": {"Co": {"from": 0.87, "to": 1.43}}}, "without_it_on_the_same_k_points": {"sizes_of_spin_moments_μB": {"Co": {"from": 0.87, "to": 1.44}}}, "list_of_orders": [{"order": "the ground state's order (spins opposed in all of the Co–Co pairs at 2.82 Å, all at 2.86 Å and all at 5.34 Å)", "energy_meV_per_magnetic_atom": -26}, {"order": "spins opposed in all of the Co–Co pairs at 2.82 Å, all at 2.86 Å and none at 5.34 Å", "energy_meV_per_magnetic_atom": -23}, {"order": "spins opposed in all of the Co–Co pairs at 2.82 Å, none at 2.86 Å and none at 5.34 Å", "energy_meV_per_magnetic_atom": -19.6}, {"order": "spins opposed in all of the Co–Co pairs at 2.82 Å, none at 2.86 Å and all at 5.34 Å", "energy_meV_per_magnetic_atom": -19.4}, {"order": "parallel spins", "energy_meV_per_magnetic_atom": 0}]}, "ground_state": {"method": "r²SCAN+U", "program": "dft", "energy_above_hull_meV_per_atom": 102}, "notes_on_the_results": {"notes": ["By their coarse meshes of k-points, the list's energies can be several meV off.", "The crystal's relaxation began in space group P-31m with 9 atoms in the primitive cell, and didn't keep that symmetry.", "Spins are opposed in all of the Co–Co pairs at 2.82 Å and in all at 2.87 Å.", "This is the lowest state found from 18 collinear starts. The list's distances and energies, per Co, are from rougher runs with fewer k-points, on the structure relaxed from parallel spins. With the two compared states relaxed and with the full k-points, this state lies 28 meV per Co below parallel spins. The list leaves out further states, from −13.0 up.", "The electrons with a U may settle in several states, and this is the lowest that a search found in this cell. The orbitals with a U have less symmetry than the starting structure, and the atoms were free to follow. A run that starts from free atoms' orbitals, with high parallel spins, ends instead in a metal. That lies 48 meV per atom above the lowest state that a search of the orbitals finds, with both on a starting guess that a learned potential had relaxed and DFT hadn't."]}}